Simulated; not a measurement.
{"formula": "NdCoSi", "space_group": "P4/nmm", "property": "Bader charges", "method": {"name": "r²SCAN, with Bader's analysis of the density", "program": "our DFT code", "known_error": "In our tests on ten compounds of lanthanides with 4f in the core, our DFT code's charge on the lanthanide was 0.03 to 0.08 e higher than VASP's, and no other element's differed by more."}, "notes": ["A Bader charge is not an oxidation state: in a salt it's usually smaller, and in an alloy it also counts how the atoms share the space.", "Our own script averages the atoms' charges, and gives any maximum of the density on a bond between two like atoms of a non-metal or metalloid to those atoms.", "Electrons between the atoms, as in an electride, count as an atom's unless the density has a maximum there.", "The remaining notes are on the crystal's structure and ground state.", "Nd is calculated as trivalent, with its 4f electrons held in the core, so their moment and levels are left out. Its PAW file is pslibrary's, regenerated with an added f projector that was set by agreement with VASP.", "r²SCAN can give a metal moments that are too large, or that the real one lacks, and can choose the wrong order."], "caution": "The crystal's structure or ground state is in some doubt; see the notes after the results.", "structure": {"origin_choice": 2, "cell": {"a": 4.033, "c": 7.024}, "sites": [["Nd", "2c", 0.25, 0.25, 0.31], ["Co", "2a", 0.75, 0.25, 0], ["Si", "2c", 0.25, 0.25, 0.8327]], "relaxed_in": "r²SCAN", "starting_structure": "a calculated one from the Materials Project"}, "values": {"mean_charges_e": {"Nd": 1.28, "Co": -0.56, "Si": -0.72}, "mean_basin_volumes_Å3": {"Nd": 22.8, "Co": 13.6, "Si": 20.8}}, "ground_state": {"method": "r²SCAN", "program": "our DFT code", "energy_above_hull_meV_per_atom": 0, "magnetic_order_without_4f_moments": "antiferromagnetic"}, "notes_on_the_results": {"notes": ["The remaining notes are on the crystal's structure and ground state.", "Learned potentials relaxed some other structures of this formula and put them higher, and DFT didn't calculate them, so one may still be lower.", "In its magnetic order, a distortion strains the crystal by up to 0.9%, which is averaged out in the structure that is given."]}, "run_times": {"this_property": ["Our DFT code, r²SCAN single point with Bader charges (12 atoms, 360 k-points, spin-polarised): 46 s on 16 vCPUs (AMD EPYC)."]}}